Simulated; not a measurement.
{"formula": "BaZnTe2O7", "space_group": "Ama2", "property": "Seebeck coefficient against doping and temperature", "of": {"carriers": "holes"}, "method": {"name": "Boltzmann equation at a constant relaxation time, on r²SCAN's bands with spin–orbit coupling", "program": "The DFT code and BoltzTraP2 26.3.1"}, "notes": ["BoltzTraP2 interpolated the bands from 121 k-points that symmetry leaves distinct, and misses further points near the edges by about 1 meV.", "Each mass is that of one parabolic band with as many holes and the same conductivity or Seebeck coefficient.", "While one sign of carrier conducts, the coefficient depends on how the relaxation time changes with energy, and not on its length. The second set of values has scattering in proportion to the density of states, which in doped crystals missed measurements by more, nearly always falling short, and sometimes had the wrong sign.", "The highest power factor is sought among the dopings of 10¹⁷ to 10²¹ per cm³ that give the coefficient the carriers' own sign, and leave the Fermi level within 0.5 eV of the gap.", "Doping only moves the Fermi level in the static crystal's bands, which is crude at 10²¹ per cm³. Phonon drag and polarons are left out, and whether the crystal can be so doped or so heated isn't calculated.", "The remaining notes are on the crystal's structure and ground state.", "The gap of an oxide of Zn, Cd, In or tetravalent Sn in r²SCAN is often half the real one."], "caution": "Some of these results are doubtful; see the notes after them.", "values": {"net_doping_per_cm3": [1e+18, 1e+19, 1e+20, 1e+21], "seebeck_coefficient_microvolt_per_K": {"300 K": [642, 444, 250, 88], "600 K": [721, 523, 326, 136], "900 K": [756, 558, 360, 163]}, "seebeck_coefficient_with_scattering_by_density_of_states_microvolt_per_K": {"300 K": [594, 396, 201, 64], "600 K": [682, 484, 289, 116], "900 K": [730, 532, 334, 146]}, "seebeck_coefficient_by_axis_microvolt_per_K": {"a": {"300 K": [646, 448, 255, 93], "600 K": [727, 528, 331, 141], "900 K": [760, 562, 364, 166]}, "b": {"300 K": [654, 456, 263, 80], "600 K": [712, 513, 314, 110], "900 K": [734, 536, 337, 132]}, "c": {"300 K": [619, 421, 226, 61], "600 K": [689, 491, 294, 103], "900 K": [731, 532, 335, 143]}}, "conductivity_over_relaxation_time_1e18_per_ohm_m_s": {"300 K": [0.018, 0.18, 1.7, 15], "600 K": [0.015, 0.15, 1.5, 13], "900 K": [0.013, 0.13, 1.3, 12]}, "conductivity_over_relaxation_time_by_axis_1e18_per_ohm_m_s": {"a": {"300 K": [0.043, 0.43, 4.2, 38], "600 K": [0.038, 0.38, 3.7, 35], "900 K": [0.033, 0.33, 3.3, 31]}, "b": {"300 K": [0.0011, 0.011, 0.11, 1.1], "600 K": [0.00095, 0.0095, 0.094, 0.81], "900 K": [0.00076, 0.0076, 0.075, 0.64]}, "c": {"300 K": [0.0091, 0.09, 0.86, 5.7], "600 K": [0.0061, 0.061, 0.59, 4.5], "900 K": [0.0046, 0.046, 0.45, 3.7]}}, "fermi_level_below_the_valence_band_top_eV": {"300 K": [-0.13, -0.07, -0.01, 0.09], "600 K": [-0.32, -0.2, -0.08, 0.07], "900 K": [-0.53, -0.35, -0.17, 0.04]}, "conductivity_mass_in_electron_masses": {"300 K": [1.6, 1.6, 1.6, 1.9], "600 K": [1.9, 1.9, 1.9, 2.1], "900 K": [2.2, 2.2, 2.2, 2.4]}, "seebeck_mass_in_electron_masses": {"300 K": [3.2, 3.2, 3.2, 3.1], "600 K": [2.9, 2.9, 2.9, 2.7], "900 K": [2.5, 2.5, 2.5, 2.3]}, "highest_power_factor_over_relaxation_time_1e10_W_per_m_K2_s": {"300 K": 14, "600 K": 26, "900 K": 32}, "doping_at_that_power_factor_per_cm3": {"300 K": 4e+20, "600 K": 6e+20, "900 K": 8e+20}, "seebeck_coefficient_at_that_power_factor_microvolt_per_K": {"300 K": 144, "600 K": 176, "900 K": 186}, "gap_of_these_bands_eV": 2.44}, "structure": {"cell": {"a": 5.56, "b": 15.405, "c": 7.323}, "sites": [["Ba", "4b", 0.25, 0.2105, 0], ["Zn", "4b", 0.25, 0.1152, 0.4838], ["Te", "4b", 0.25, 0.4223, 0.7385], ["Te", "4b", 0.25, 0.4266, 0.2547], ["O", "4a", 0, 0, 0.1287], ["O", "4b", 0.25, 0.3654, 0.4985], ["O", "4b", 0.25, 0.4841, 0.9669], ["O", "8c", 0.006, 0.1443, 0.6894], ["O", "8c", 0.0061, 0.3442, 0.8092]], "relaxed_in": "r²SCAN", "starting_structure": "a measured one from the Crystallography Open Database"}, "ground_state": {"method": "r²SCAN", "program": "dft", "energy_above_hull_meV_per_atom": 0, "magnetic_order": "none"}, "notes_on_the_results": {"notes": ["The bands have a gap of 2.44 eV, against a gap of 2.44 eV without spin–orbit coupling.", "Within 0.3 eV of their top, the valence bands have maxima at the zone-boundary point k = (0, 0.5, 0.5) (one valley) and at the zone-boundary point k = (0, 0.5, 0.5) (one valley, 0.06 eV lower). Here k is in the reciprocal axes of the conventional cell. Valleys with a barrier of under 15 meV between them count as one.", "The values without an axis are for grains of all orientations side by side. It can conduct under 5% as well along b as it does at best, so the coefficient there is of little use."], "on_the_method": {"known_error": "In our only tests with gaps over 1 eV in r²SCAN, on three oxides and TiCoSb, whose gaps reach 2.2 eV, it fell short of all 14 measured coefficients, typically by a third."}}, "run_times": {"this_property": ["r²SCAN+SOC single point with band energies, 3 runs (22 atoms, 36 k-points): from 41 s (bands at 30 k-points) to 97 s (bands at 86 k-points) on 16 vCPUs (AMD EPYC), summing to 3.1 min.", "BoltzTraP2, band interpolation and Boltzmann transport (22 atoms, 24 bands, 121 irreducible k-points): 7 s on 4 vCPUs (AMD EPYC).", "BoltzTraP2, band interpolation and search for valleys (22 atoms, 24 bands, 121 irreducible k-points): 3 s on 4 vCPUs (AMD EPYC).", "Together these used 50 vCPU-minutes."]}}